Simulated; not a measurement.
{"formula": "AgGe2TeSe2", "space_group": "Cmc2_1", "property": "orbital make-up of the electronic states", "method": {"name": "r²SCAN+rVV10, with Löwdin's projections of the states", "program": "our DFT code", "known_error": "In our tests on 61 crystals, our DFT code and VASP agreed within 0.05 eV on a centre and 1 point on a share nine times in ten, but another choice of orbitals often changes a share by 10 to 60% of itself, and typically moves a centre by 0.1 eV, or by 0.3 for an early metal's d and 0.7 for a metal's p."}, "notes": ["Our DFT code projects the states on free atoms' orbitals, made orthogonal by Löwdin's method, and our own script averages over energy, so counts and shares are approximate.", "A shell's centre is the mean energy of the middle 80% of its filled states, over all its element's atoms, and its marks are the means around their 10% and 90% points. Its count includes its share of the bonds, so a formally empty shell has one too.", "Energies are from the Fermi level, and states are counted down to −12 eV, or −17 for Ge 4s, Ge 4p, Te 5s, Te 5p and Se 4p. A shell may have gaps between its marks, so its centre is a mean and needn't be a level. Weight in a distant band can pull a mark far out, and the centre too.", "Densities of states are of both spins, and are converged to about 5%, except beside narrow peaks and in dips. Those at the Fermi level are averaged over about 0.1 eV, so beside a steep edge they take in its tail.", "The rest of the states lies in shells that aren't named, such as most elements' outer s, or in no orbital, as between the atoms. Most metals' empty p shells aren't projected on, so their neighbours' counts and shares take in part of that weight.", "These states are calculated without spin–orbit coupling, which would split Se 4p and Te 5p."], "caution": "The crystal's structure or ground state is in some doubt; see the notes after the results.", "values": {"filled_shells": {"Ag 4d": {"electrons_per_atom": 9.9, "centre_eV": -3.73, "lower_mark_eV": -4.6, "upper_mark_eV": -2.1}, "Ge 4s": {"electrons_per_atom": 1.7, "centre_eV": -7.29, "lower_mark_eV": -12.3, "upper_mark_eV": -1.3}, "Ge 4p": {"electrons_per_atom": 2.2, "centre_eV": null, "lower_mark_eV": null, "upper_mark_eV": -0.8}, "Te 5s": {"electrons_per_atom": 1.8, "centre_eV": -11.11, "lower_mark_eV": -11.8, "upper_mark_eV": -6.1}, "Te 5p": {"electrons_per_atom": 4.3, "centre_eV": -2.56, "lower_mark_eV": -5.7, "upper_mark_eV": -0.5}, "Se 4p": {"electrons_per_atom": 4.4, "centre_eV": -3.05, "lower_mark_eV": -6.5, "upper_mark_eV": -0.8}}, "states_at_the_fermi_level_per_eV_per_atom": 0.4, "mean_states_per_eV_per_atom_in_ranges_from_the_fermi_level": {"−1.5 to 0 eV": 0.65, "−0.3 to 0 eV": 0.47, "0 to 0.3 eV": 0.27, "0 to 1.5 eV": 0.11}, "shares_at_the_fermi_level_percent": {"Se 4p": 30, "Te 5p": 24, "Ge 4p": 20, "Ge 4s": 15, "Ag 4d": 5, "the rest": 5}, "states_at_the_fermi_level_per_eV_per_atom_of_its_element": {"Ag 4d": 0.11, "Ge 4s": 0.18, "Ge 4p": 0.24, "Te 5s": 0.009, "Te 5p": 0.59, "Se 4p": 0.36}}, "structure": {"cell": {"a": 11.894, "b": 6.696, "c": 7.923}, "sites": [["Ag", "4a", 0, 0.2738, 0], ["Ge", "8b", 0.1672, 0.2388, 0.4829], ["Te", "4a", 0, 0.098, 0.6855], ["Se", "8b", 0.1811, 0.4394, 0.1336]], "relaxed_in": "r²SCAN+rVV10", "starting_structure": "a calculated one from the Alexandria database"}, "ground_state": {"method": "r²SCAN+rVV10", "program": "our DFT code", "energy_above_hull_meV_per_atom": 113, "magnetic_order": "none"}, "notes_on_the_results": {"notes": ["Part of Ge 4p lies far down, among the s bands, which pull its lower mark down to −11.8 eV, and can pull its centre too, which comes out at −3.76 eV, so neither is given as a value.", "Within 1.5 eV of the Fermi level the density of states, per eV and atom and averaged over about 0.1 eV, is highest (0.88) at −1.05 eV. It stays above half of that from −1.73 to −0.43 eV, which reaches beyond those 1.5 eV. Unaveraged, it is under 0.002, as in a gap or a very light band, from about +1.04 to +1.64 eV.", "The remaining notes are on the crystal's structure and ground state.", "The crystal's relaxation moved far from the starting structure."]}, "run_times": {"this_property": ["Our DFT code, r²SCAN+rVV10 single point with density of states (12 atoms, 180 k-points, 1,089-point k-mesh for the density of states): 66 s on 16 vCPUs (AMD EPYC)."]}}